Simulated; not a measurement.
{"formula": "TiSi", "space_group": "Pnma", "property": "shifts of the vibrations at Γ with pressure", "method": {"name": "harmonic modes at Γ, from force constants by perturbation theory in r²SCAN, in cells with 2% less and more volume, with the shape and atoms relaxed", "program": "The DFT code, with our own scripts for the modes and their slopes", "known_error": "In our only test on a metal, Sb, the slope was nearly twice the measured one, while in 14 insulators without moments, half of 62 measured slopes, all under 10 cm⁻¹ per GPa, were met within 0.4."}, "notes": ["A Grüneisen parameter is −d ln ν/d ln V, and a slope is that times the frequency over the bulk modulus, both at zero pressure and 0 K.", "In our tests, two codes' Grüneisen parameters differed by up to 0.15 for lines above 170 cm⁻¹, and mostly by up to 0.4 for those from 90 to 150, and none under 90 was compared.", "The k-points can move a metal's low modes far: in our tests a denser mesh raised one by half in one metal, and made a large imaginary one real in another."], "caution": "Some of these results are doubtful; see the notes after them.", "values": {"highest_mode_slope_cm-1_per_GPa": 4.9, "highest_mode_gruneisen_parameter": 1.63, "least_gruneisen_parameter_of_modes_from_50_cm-1": 1.04, "modes": [{"frequency_cm-1": 174, "symmetry": "B3u", "allowed_in": "infrared", "gruneisen_parameter": 1.04, "slope_cm-1_per_GPa": 1.2, "kinetic_energy_and_motion": "Ti 56%, Si 44%"}, {"frequency_cm-1": 190, "symmetry": "Ag", "allowed_in": "Raman", "gruneisen_parameter": 1.49, "slope_cm-1_per_GPa": 1.8, "kinetic_energy_and_motion": "Ti 74%, Si 26%"}, {"frequency_cm-1": 258, "symmetry": "Ag", "allowed_in": "Raman", "gruneisen_parameter": 1.59, "slope_cm-1_per_GPa": 2.7, "kinetic_energy_and_motion": "Ti 76%, Si 24%"}, {"frequency_cm-1": 273, "symmetry": "B2g", "allowed_in": "Raman", "gruneisen_parameter": 1.9, "slope_cm-1_per_GPa": 3.4, "kinetic_energy_and_motion": "Ti 91%"}, {"frequency_cm-1": 347, "symmetry": "B2g", "allowed_in": "Raman", "gruneisen_parameter": 1.19, "slope_cm-1_per_GPa": 2.7, "kinetic_energy_and_motion": "Si 92%"}, {"frequency_cm-1": 353, "symmetry": "Ag", "allowed_in": "Raman", "gruneisen_parameter": 1.64, "slope_cm-1_per_GPa": 3.8, "kinetic_energy_and_motion": "Si 56%, Ti 44%"}, {"frequency_cm-1": 419, "symmetry": "Ag", "allowed_in": "Raman", "gruneisen_parameter": 1.43, "slope_cm-1_per_GPa": 3.9, "kinetic_energy_and_motion": "Si 93%; stretches Si–Si"}, {"frequency_cm-1": 423, "symmetry": "B2g", "allowed_in": "Raman", "gruneisen_parameter": 1.58, "slope_cm-1_per_GPa": 4.3, "kinetic_energy_and_motion": "Si 86%; stretches Si–Si"}, {"frequency_cm-1": 444, "symmetry": "B3g", "allowed_in": "Raman", "gruneisen_parameter": 1.55, "slope_cm-1_per_GPa": 4.5, "kinetic_energy_and_motion": "Si 100%; stretches Si–Si"}, {"frequency_cm-1": 465, "symmetry": "B1g", "allowed_in": "Raman", "gruneisen_parameter": 1.63, "slope_cm-1_per_GPa": 4.9, "kinetic_energy_and_motion": "Si 87%; stretches Si–Si"}], "other_modes_as_cm-1_and_gruneisen_parameter": [[199, 1.82], [218, 1.71], [245, 1.91], [248, 1.94], [259, 1.57], [300, 1.51], [339, 1.51], [346, 1.64], [378, 1.59], [379, 1.45], [401, 1.56]], "bulk_modulus_GPa": 154, "percent_change_of_axes_for_1_percent_of_volume": {"a": 0.41, "b": 0.29, "c": 0.3}}, "structure": {"cell": {"a": 6.513, "b": 3.628, "c": 4.99}, "sites": [["Ti", "4c", 0.1759, 0.25, 0.1282], ["Si", "4c", 0.044, 0.25, 0.6449]], "relaxed_in": "r²SCAN", "starting_structure": "a calculated one from the Materials Project"}, "ground_state": {"method": "r²SCAN", "program": "dft", "energy_above_hull_meV_per_atom": 0, "magnetic_order": "none"}, "notes_on_the_results": {"notes": ["If it's really a metal, free electrons largely hide the infrared lines.", "A separate calculation of its harmonic spectrum, by frozen waves, found no imaginary mode at its own wavevectors."]}, "run_times": {"this_property": ["r²SCAN relaxation in a fixed cell, 6 runs (8 atoms, 700 k-points): from 9 s (3 steps) to 36 s (4 steps) on 16 vCPUs (AMD EPYC), summing to 1.8 min.", "r²SCAN DFPT Γ-point phonons with their ground state, 3 runs (8 atoms, 700 k-points): 3.6 to 6.7 min each on 16 vCPUs (AMD EPYC), summing to 15 min.", "Together these used 4.4 vCPU-hours."]}}